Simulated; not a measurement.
{"formula": "GdAl3", "space_group": "R-3m", "property": "surface energy and work function", "of": {"face": "(0 0 0 1)", "termination": "Gd, with 3 Al at 0.13 Å beneath it as cut"}, "method": {"name": "r²SCAN on a slab", "program": "dft", "known_error": "In our r²SCAN tests on four faces of Fe and Ni, work functions were 0.25 to 1.0 eV too low, and Fe's mean surface energy matched measurement; other magnets' are untested."}, "notes": ["The slab was started in the crystal's magnetic order, and no other was tried at the face.", "The surface stress is rough: in our test on one face of a metal, it went from 0.8 to 1.9 N/m with the mesh and the thickness.", "The moments are sizes, for each element's outermost atoms, however deep those lie. Each is within a sphere whose radius is about 0.4 of its atom's shortest bond, so a change in that bond at the face changes the value by that alone.", "The cut breaks 17.9 Al–Al (2.85 Å) and 17.9 Gd–Al (3.04 Å) bonds per nm², for the two new faces together.", "The slab is bare and stoichiometric. A learned potential (PET-OMat, with Tb for Gd) chose its cut and starting positions, from which r²SCAN relaxed it. A reconstruction may have been missed, and no other thickness was tried.", "The remaining notes are on the crystal's structure and ground state.", "r²SCAN can choose the wrong magnetic order in a metal."], "caution": "The crystal's structure or ground state is in some doubt; see the notes after the results.", "structure": {"cell": {"a": 6.22, "c": 21.08}, "sites": [["Gd", "3a", 0, 0, 0], ["Gd", "6c", 0, 0, 0.2173], ["Al", "9e", 0.5, 0, 0], ["Al", "18h", 0.1451, 0.8549, 0.5566]], "relaxed_in": "r²SCAN", "starting_structure": "a calculated one from the Open Quantum Materials Database", "slab": {"atoms": 48, "thickness_A": 14.1, "surface_cell": {"a": 6.22, "b": 10.77, "gamma": 90.0}}}, "values": {"surface_energy_J_per_m2": 1.33, "work_function_eV": 3.81, "tensile_surface_stress_averaged_over_directions_N_per_m": 1.8, "outer_atoms_move_out_from_slab_middle_A": {"Gd": 0.03}, "moment_within_spheres_of_topmost_atoms_μB": {"Gd": 7.23}, "their_moment_within_spheres_in_the_crystal_μB": {"Gd": 7.14}}, "ground_state": {"method": "r²SCAN", "program": "dft", "energy_above_hull_meV_per_atom": 11, "magnetic_order": "antiferromagnetic"}, "notes_on_the_results": {"notes": ["The remaining notes are on the crystal's structure and ground state.", "The crystal lies 11 meV per atom above another structure of this formula, one from the Materials Project in space group P6_3/mmc."]}, "run_times": {"this_property": ["The learned potential PET-OMat, first guess at the structure, which DFT may not use (24 atoms): 7 s on 4 vCPUs (AMD EPYC).", "The learned potential PET-OMat, screening and relaxations of candidate slabs, 4 runs: from 66 s (at most 96 atoms, 1 face) to 3.4 min (at most 96 atoms, 9 faces) on 16 vCPUs (AMD EPYC), summing to 7.9 min.", "r²SCAN relaxation in a fixed cell, 4 runs (spin-polarised, cell with vacuum): from 50 s (24 atoms, 36 k-points, 4 steps) to 2.7 min (72 atoms, 15 k-points, 5 steps) on 16 vCPUs (AMD EPYC), summing to 6.6 min.", "r²SCAN single point, 8 runs (spin-polarised): from 58 s (24 atoms, 567 k-points) to 3.9 min (72 atoms, 35 k-points, cell with vacuum) on 16 vCPUs (AMD EPYC), summing to 14 min.", "Together these used 7.7 vCPU-hours.", "These runs were for 4 cuts of its faces together."]}}